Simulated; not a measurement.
{"formula": "Mg2GaPN4", "space_group": "Pmn2_1", "property": "point defect", "of": {"defect": "Co on Mg's site"}, "method": {"name": "r²SCAN supercell at one k-point, searched from several starting structures in PBEsol, corrected for its size, and set against HSE06's band edges", "program": "VASP 6.6.1, with our DFT code for the band edges and the permittivity, and pydefect 0.10.1 for the correction", "known_error": "Twenty-nine levels of Ti to Cu, nearly all in tetrahedral semiconductors, were 0.2 eV from measured ones on average, but both in gaps of over 3.5 eV were 0.8 too high; formation energies were 0.5 eV off for Schottky and Frenkel pairs, nearly all in halides, and a like calculation of neutral oxygen vacancies was 0.8 eV off."}, "notes": ["Charges from +3 to −3 were calculated, in a supercell of 64 atoms whose images lie 9.8 Å apart. There, at one mean-value k-point, away from Γ, VASP relaxed 37 defect structures with PBEsol, and then, with r²SCAN, the best at each charge that the defect held. A relaxation stops, often at its first step in the second functional, once it is predicted to gain under 4 meV more in the first or 8 meV in the second, and that gain is counted. One that runs out of steps may have up to 50 meV left. The size correction (after Kumagai and Oba) uses a static permittivity of 7.3 to 9.7 by axis.", "Where Co has a partly filled d or f shell, its levels are less sure, since r²SCAN misplaces such a shell.", "N₂ is taken as no richer than at 1000 K and 1 bar, and all else is at 0 K.", "The remaining notes are on the crystal's structure and ground state.", "The gap in r²SCAN is typically 20 to 30% too narrow, by our tests."], "caution": "Some of these results are doubtful; see the notes after them.", "values": {"host_band_gap_eV": 4.05, "stable_charges": [1, 0, -1], "transition_levels": [{"charges": "+1/0", "above_valence_band_eV": 1.2, "below_conduction_band_eV": 2.85}, {"charges": "0/-1", "above_valence_band_eV": 3.54, "below_conduction_band_eV": 0.51}], "formation_energy_with_fermi_level_at_valence_band_top_eV": {"+2": 0.43, "+1": 0.25, "0": 1.45, "-1": 4.99, "-2": 9.6}, "formation_energy_with_fermi_level_in_mid_gap_eV": 1.45, "growth_for_these_energies": {"favours_the_defect": "most", "chemical_potentials_from_elements_at_0_K_eV": {"Co": -0.1, "Mg": -1.25}, "in_equilibrium_with": ["the phases into which the crystal would decompose, in its place", "N₂ gas at 1000 K and 1 bar", "solid Mg₂PN₃ from the Materials Project", "solid Co₂P (structure by analogy)"]}, "unpaired_electrons": {"+1": 4, "0": 3, "-1": 2}, "capture_of_a_carrier": {"charge_before": 1, "captures": "electron", "zero_phonon_line_eV": 2.85, "relaxation_energy_eV": 0.52, "mean_phonon_energy_meV": 86, "huang_rhys_factor": 6.0, "classical_barrier_to_nonradiative_capture_eV": 2.64, "emission_peak_if_radiative_eV": 2.34, "emission_width_at_300_K_eV": 0.51}}, "structure": {"cell": {"a": 6.144, "b": 5.633, "c": 5.075}, "sites": [["Mg", "4b", 0.2479, 0.171, 0], ["Ga", "2a", 0, 0.3542, 0.4933], ["P", "2a", 0, 0.6644, 0.9904], ["N", "2a", 0, 0.3924, 0.1112], ["N", "2a", 0, 0.6553, 0.667], ["N", "4b", 0.2226, 0.8126, 0.089]], "relaxed_in": "r²SCAN", "starting_structure": "a calculated one from the Alexandria database"}, "ground_state": {"method": "r²SCAN", "program": "our DFT code", "energy_above_hull_meV_per_atom": 34, "magnetic_order": "none"}, "notes_on_the_results": {"notes": ["Aligned by the mean electrostatic potential, HSE06's valence-band top lies 0.68 eV below r²SCAN's, and its conduction-band bottom 0.24 eV above r²SCAN's, whose gap is 3.13 eV with the supercell's settings. Unless it is said below, a deep level stays put while those edges move, so its depth changes by that edge's shift.", "At a charge of +1, with four unpaired electrons and 77% of the atoms' spin on one Co, it has 4 N at 1.94 to 2.01 Å, where Mg had 4 N at 2.02 to 2.10 Å. At a charge of 0, with three unpaired electrons and 90% of the atoms' spin on one Co, it has 4 N at 2.01 to 2.06 Å, where Mg had 4 N at 2.02 to 2.10 Å. At a charge of −1, with two unpaired electrons and 95% of the atoms' spin on one Co, it has 4 N at 1.96 to 2.17 Å, where Mg had 4 N at 2.02 to 2.10 Å.", "These energies put the crystal 34 meV per atom above its competing phases of other formulas, so it is taken as level with them, which narrows the chemical potentials' range or fixes them.", "At a charge of +1 the defect can capture an electron from the conduction-band bottom, which frees 2.85 eV. The atoms then move, by 0.8 amu^½ Å in mass-weighted distance, and give 0.52 eV to phonons, so the emission peaks at 2.34 eV. Of that relaxation, 0.24 eV is the correction for the cell's size, mostly for the ions' polarisation beyond it. The motion and its forces are only those within the cell. By the forces that set off that motion, the phonons' mean energy is 86 meV, and so the Huang–Rhys factor is 6.0. That makes the band 0.50 eV wide at half its height in the cold, and 0.51 eV at 300 K. The two states' parabolas cross 2.6 eV up, which is the classical barrier to capture without light. Any error in HSE06's gap passes into these energies. Stiff modes rule the phonons' mean energy, so the Huang–Rhys factor is a lower bound. This isn't the light of a transition within Co's own d or f shells, which wasn't calculated. In our tests in GaN, this method's emission peaks were 0.15 to 0.9 eV too low.", "With the Fermi level at the valence-band top, the formation energy is 1.43 eV at a charge of +3 and 15.15 eV at −3. By these runs those charges are never stable, and in a larger cell the defect may not keep them.", "Only the nearest neighbours are listed, so longer bonds may be left out. HSE06 often makes so wide a gap too narrow, by a few tenths of an eV or, in the widest, by over 2 eV, so levels may lie further from one edge or both than is given, and one just inside the true gap may be missed. The edges' error also passes into the formation energies of charged states, and of those with a shallow or localised carrier."]}, "run_times": {"this_property": ["Our DFT code, r²SCAN single point (16 atoms, 54 k-points): 19 s on 4 vCPUs (Intel Xeon Platinum 8375C).", "Our DFT code, HSE06 single point with band energies (16 atoms, 36 k-points, bands at 1 k-point): 40 s on 16 vCPUs (AMD EPYC).", "Our DFT code, r²SCAN single point with band energies (16 atoms, 108 k-points, bands at 4 k-points): 10 s on 4 vCPUs (Intel Xeon 6975P-C).", "Our DFT code, r²SCAN DFPT Γ-point phonons, permittivity and Born charges with their ground state (16 atoms, 54 k-points, further k-points of its own for the field's response): 47 s on 16 vCPUs (AMD EPYC).", "pydefect, finite-size charge corrections, 41 runs: 2 to 4 s each on 4 vCPUs (AMD EPYC), summing to 98 s.", "Its runs, timed or not, include those on the perfect crystal, and any on an element, but not those behind its hull of competing phases."]}}